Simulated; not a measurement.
{"formula": "Y2Ru5Zn5", "space_group": "Pmmm", "property": "Mössbauer parameters", "of": {"nucleus": "99Ru"}, "method": {"name": "r²SCAN", "program": "dft", "known_error": "In our tests its isomer shifts missed 11 measured ones by 0.06 mm/s on average, of a range of 1.9."}, "notes": ["The parameters are for atoms at rest. Velocities are for the γ ray of 89.4 keV. The coupling is eQVzz, for the excited level's tabulated quadrupole moment Q of +231 mb (Stone, IAEA, INDC(NDS)-0833, 2021). A site's number counts its element's sites in the structure's order.", "The hyperfine field rests on the calculated magnetic order, leaves out its orbital and dipolar parts, which can be as large, and isn't given as a value. In our tests on two oxides, with parallel spins, it was 0.9 and 2.9 times the measured one.", "The isomer shift is against Ru metal, from the density at the nucleus by a straight line that is fitted to the measured shifts of 11 sites. Four of those are complex ions, which we calculated in salts of our own choice. We haven't compared this nucleus's calculated couplings with measured ones.", "The gradients are those of the magnetic state, whose order, uneven filling of the orbitals or slight distortion can give a site a gradient or an asymmetry that the structure's symmetry forbids.", "The remaining notes are on the crystal's structure and ground state.", "r²SCAN can give a metal moments that are too large, or that the real one lacks, and can choose the wrong order."], "caution": "The crystal's structure or ground state is in some doubt; see the notes after the results.", "values": {"sites": {"Ru1": {"isomer_shift_mm_per_s": -0.11, "quadrupole_coupling_mm_per_s": -0.54, "Vzz_1e21_V_per_m2": -6.97, "asymmetry": 0.08, "Vzz_axis": "along c", "contact_hyperfine_field_T": null}, "Ru2": {"isomer_shift_mm_per_s": -0.1, "quadrupole_coupling_mm_per_s": 0.5, "Vzz_1e21_V_per_m2": 6.4, "asymmetry": 0.51, "Vzz_axis": "at 33° to its shortest bond (to Ru)", "contact_hyperfine_field_T": null}}, "mean_isomer_shift_mm_per_s": -0.1}, "structure": {"cell": {"a": 4.164, "b": 5.158, "c": 9.208}, "sites": [["Y", "1a", 0, 0, 0], ["Y", "1g", 0, 0.5, 0.5], ["Ru", "1d", 0.5, 0, 0.5], ["Ru", "4v", 0.5, 0.2563, 0.2511], ["Zn", "1f", 0.5, 0.5, 0], ["Zn", "2q", 0, 0, 0.3318], ["Zn", "2r", 0, 0.5, 0.1687]], "relaxed_in": "r²SCAN", "starting_structure": "a calculated one from the Alexandria database"}, "ground_state": {"method": "r²SCAN", "program": "dft", "energy_above_hull_meV_per_atom": 73, "magnetic_order": "ferromagnetic", "kind_of_order_is_decided_in_this_method": false}, "notes_on_the_results": {"notes": ["At Ru1 the calculation gives a contact hyperfine field of −13.7 T, counted as positive along the crystal's net spin moment.", "At Ru2 the calculation gives a contact hyperfine field of −7.5 T, counted as positive along the crystal's net spin moment.", "By Löwdin's projections, Ru1's d orbitals hold 7.51 electrons, and dxy + dx²−y² − (dxz + dyz)/2 − dz² is +0.31, with z along the axis of Vzz; Ru2's d orbitals hold 7.61 electrons, and dxy + dx²−y² − (dxz + dyz)/2 − dz² is +0.15, with z along the axis of Vzz. These counts move charge from anions to cations, so they compare only between sites with like neighbours, and to about 0.03 electron. A positive imbalance makes Vzz more positive, but uneven p orbitals, which aren't counted, often outweigh it.", "The remaining notes are on the crystal's structure and ground state.", "The magnetic order is undecided, since the lowest states are too close to rank with confidence.", "The ground state leaves out spin–orbit coupling, which is strong on Ru, and can change or remove the moments, and with them the order and any gap."]}, "run_times": {"this_property": ["r²SCAN single point with electric field gradients, 2 runs (12 atoms, spin-polarised): 21 s (432 k-points) and 69 s (900 k-points) on 16 vCPUs.", "r²SCAN single point (12 atoms, 480 k-points, spin-polarised): 91 s on 16 vCPUs (Intel Xeon).", "Together these used 48 vCPU-minutes."]}}